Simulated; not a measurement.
{"formula": "Sc2FeRu3", "space_group": "R-3m", "property": "magnetic moments under pressure", "method": {"name": "r²SCAN, from cells of slightly less and more volume with the shape and atoms relaxed, at 0 K", "program": "dft", "known_error": "In our tests of r²SCAN on three strongly magnetic metals, the net moment's fall with pressure was within 12% of the measured one in two of them, but three times too small in YFe₂, and in 29 crystals whose d ln m/d ln V was 1 or more, another meta-GGA found no magnetic order in half, and typically differed by a factor of two in the rest."}, "notes": ["The remaining notes are on the crystal's structure and ground state.", "r²SCAN puts the magnetic metals Cr, Fe and Co too low in energy beside many of their compounds, so one that has been made can seem unstable, most of all where that element is among its competing phases.", "r²SCAN can give a metal moments that are too large, or that the real one lacks, and can choose the wrong order."], "structure": {"cell": {"a": 5.208, "c": 12.104}, "sites": [["Sc", "6c", 0, 0, 0.3749], ["Fe", "3a", 0, 0, 0], ["Ru", "9d", 0.5, 0, 0.5]], "relaxed_in": "r²SCAN", "starting_structure": "a calculated one from the Alexandria database"}, "values": {"log_moment_slope_with_log_volume": 1.12, "hydrostatic_bulk_modulus_GPa": 177}, "ground_state": {"method": "r²SCAN", "program": "dft", "energy_above_hull_meV_per_atom": 24, "magnetic_order": "ferromagnetic"}, "notes_on_the_results": {"notes": ["With 2% less and more volume (steps of 0.02 in ln V), and the shape and atoms relaxed, in the same magnetic order, the pressure changes by +3.70 and −3.39 GPa, which is a bulk modulus of 177 GPa. Each 1% of volume changes a by 0.31% and c by 0.38%.", "The integral of the spin density's size, which is 0.71 μB per atom, changes by −2.27% when squeezed and by +2.21% when stretched, so d ln m/d ln V is 1.12. The net moment changes by −0.011 and +0.007 μB per formula unit."]}, "run_times": {"this_property": ["r²SCAN relaxation in a fixed cell, 5 runs (6 atoms, 1,024 k-points, spin-polarised): from 15 s (2 steps) to 21 s (3 steps) on 16 vCPUs (AMD EPYC), summing to 93 s."]}}